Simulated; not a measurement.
{"formula": "Y5Sb4Te", "space_group": "I4/m", "property": "Mössbauer parameters", "of": {"nucleus": "121Sb"}, "method": {"name": "r²SCAN+rVV10", "program": "dft", "known_error": "In our tests its isomer shifts missed 16 measured ones by 0.5 mm/s on average, and its quadrupole couplings missed 83 measured ones of various elements, three of them Sb's, by 10% in the median."}, "notes": ["The parameters are for atoms at rest. Velocities are for the γ ray of 37.13 keV. The coupling is eQVzz, for the ground level's tabulated quadrupole moment Q of −543 mb (Stone, IAEA, INDC(NDS)-0833, 2021).", "The isomer shift is against InSb, from the density at the nucleus by a straight line that is fitted to the measured shifts of 16 sites. In our tests that line put InSb itself at +0.47 mm/s, and not at zero. How well it ranks similar crystals hasn't been tested.", "Spin–orbit coupling is left out, which can move the gradients at and beside Sb and Te. In our tests it moved some heavy elements' by next to nothing, and Bi's in Bi₂Se₃ by over half."], "values": {"sites": {"Sb": {"isomer_shift_mm_per_s": 1.59, "quadrupole_coupling_mm_per_s": 0.74, "Vzz_1e21_V_per_m2": -1.68, "asymmetry": 0.14, "Vzz_axis": "at right angles to c (towards a neighbouring Y)"}}}, "structure": {"cell": {"a": 9.766, "c": 6.171}, "sites": [["Y", "2a", 0, 0, 0], ["Y", "8h", 0.194, 0.3985, 0], ["Sb", "8h", 0.1018, 0.7017, 0], ["Te", "2b", 0, 0, 0.5]], "relaxed_in": "r²SCAN+rVV10", "starting_structure": "a guess, made by putting other elements into another crystal's structure, and relaxing or resizing it with learned potentials"}, "ground_state": {"method": "r²SCAN+rVV10", "program": "dft", "energy_above_hull_meV_per_atom": 0, "magnetic_order": "none"}, "notes_on_the_results": {"notes": ["By Löwdin's projections, Sb's valence shell holds 1.52 s and 4.03 p electrons, of which the p orbital along the axis of Vzz holds 1.35 electrons, and the two across it 1.34 each on average. These counts move charge from anions to cations, so they compare only between sites with like neighbours, and to about 0.03 electron. In our tests an imbalance of under 0.2 electron followed the gradient poorly. In a few test crystals an s electron was worth about −19 mm/s of shift, and a p electron +1."]}, "run_times": {"this_property": ["r²SCAN+rVV10 single point with electric field gradients, 2 runs (10 atoms): 16 s (768 k-points) and 27 s (1,296 k-points) on 16 vCPUs (AMD EPYC).", "r²SCAN+rVV10 single point (10 atoms, 320 k-points): 14 s on 16 vCPUs (AMD EPYC).", "Together these used 15 vCPU-minutes."]}}